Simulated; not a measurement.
{"formula": "Li8SnO6", "space_group": "R-3", "property": "dielectric response", "method": {"name": "r²SCAN perturbation theory, at 0 K", "program": "dft", "known_error": "In our tests against measurements, in r²SCAN, electronic permittivities of main-group and closed-shell compounds were typically 4% too high (65 crystals), and static ones under 20 were 4% off (85, mostly measured at room temperature)."}, "notes": ["The indices and the reflectance, at normal incidence, hold well below the gap and above the vibrations, and the polarisability is by Clausius and Mossotti's relation. A single permittivity is a mean over directions, and the single index and the reflectance follow from the mean electronic permittivity. The principal indices are listed lowest first, and the birefringence is their spread.", "Tensors have x along a and y in the plane of a and b, and a Born tensor is that of the atom at its site's listed position, with a row for each direction of the field. An element's sites are numbered in the structure's order.", "The listed frequencies are harmonic, at Γ and transverse, with each degenerate set given once. Stability away from Γ wasn't calculated.", "The values leave out spin–orbit coupling.", "The remaining notes are on the crystal's structure and ground state.", "The gap in r²SCAN is typically 20 to 30% too narrow, by our tests."], "structure": {"cell": {"a": 5.44, "c": 15.24}, "sites": [["Li", "6c", 0, 0, 0.3449], ["Li", "18f", -0.0195, 0.3552, 0.1205], ["Sn", "3a", 0, 0, 0], ["O", "18f", -0.0125, 0.3039, 0.9188]], "relaxed_in": "r²SCAN", "starting_structure": "a measured one from the Crystallography Open Database"}, "values": {"static_permittivity": 10.7, "electronic_permittivity": 3.06, "ionic_permittivity": 7.68, "refractive_index": 1.75, "principal_refractive_indices": [1.743, 1.743, 1.763], "birefringence": 0.02, "reflectance_below_the_gap": 0.074, "electronic_polarisability_Å3_per_formula_unit": 12.7, "static_permittivity_tensor": [[10.5, 0, 0], [0, 10.5, 0], [0, 0, 11.2]], "electronic_permittivity_tensor": [[3.04, 0, 0], [0, 3.04, 0], [0, 0, 3.11]], "born_charges_e": [{"site": "Li1", "mean": 1.04, "tensor": [[1.14, 0.01, 0], [-0.01, 1.14, 0], [0, 0, 0.85]]}, {"site": "Li2", "mean": 0.96, "tensor": [[0.85, -0.12, -0.1], [-0.1, 0.99, 0.02], [-0.02, -0.01, 1.05]]}, {"site": "Sn", "mean": 3.64, "tensor": [[3.66, 0.02, 0], [-0.02, 3.66, 0], [0, 0, 3.61]]}, {"site": "O", "mean": -1.92, "tensor": [[-1.79, 0.17, -0.18], [0.16, -2.03, 0.26], [-0.14, 0.25, -1.94]]}], "infrared_active_frequencies_cm-1": [237, 249, 263, 309, 319, 363, 403, 448, 475, 538, 563, 564, 623, 623], "permittivity_that_each_adds": [1.89, 0.36, 1.32, 0.1, 1.75, 0.08, 0.23, 0.22, 0.46, 0.21, 0.83, 0.07, 0.01, 0.14], "other_optical_frequencies_cm-1": [201, 208, 295, 372, 396, 420, 421, 455, 482, 534, 540, 610, 639, 648], "highest_polar_longitudinal_frequency_cm-1": 766}, "ground_state": {"method": "r²SCAN", "program": "dft", "energy_above_hull_meV_per_atom": 0, "magnetic_order": "none"}, "notes_on_the_results": {"notes": ["Of the 7.68 that the ions add to the mean permittivity, 1.89 comes from the vibration at 237 cm⁻¹ (kinetic energy 52% O, 24% Sn and 24% Li), 1.75 from that at 319 cm⁻¹ (67% O, 20% Sn and 13% Li) and 1.32 from that at 263 cm⁻¹ (77% Li, 12% Sn and 11% O). The polar vibrations' mean frequency, weighted by what each adds and taken over inverse squares, is 299 cm⁻¹.", "The lowest optical vibration's kinetic energy is 54% O and 46% Li, and the highest one's 76% O and 24% Li.", "The structure's symmetry forbids piezoelectricity."]}, "run_times": {"this_property": ["r²SCAN DFPT Γ-point phonons, permittivity and Born charges with their ground state (15 atoms, 81 k-points, further k-points of its own for the field's response): 17 s on 16 vCPUs (Intel Xeon)."]}}